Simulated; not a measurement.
{"formula": "BaPb2Sn3Te6", "space_group": "C2/m", "property": "relaxed structure and formation energy", "method": {"name": "r²SCAN+rVV10", "program": "dft"}, "notes": ["A learned potential took the relaxation's first steps, and DFT finished it. No distortion of lower symmetry was looked for, except any that an order of spins or orbitals brings, so the crystal may be unstable against one.", "The values with spin–orbit coupling rest on a further run, with no atom moved. All the others leave it out. In our tests on four compounds of Pb, formation energies lay 0.12 eV per atom below measured enthalpies on average without the coupling, and 0.03 below with it.", "The hull is built from a list of measured and predicted phases of these elements, in the same method. Most of those were relaxed by a learned potential and then loosely by DFT, which in a few left the potential's cell as it was.", "Without spin–orbit coupling, which lowers free atoms of Tl, Pb, Bi and Po, the cohesive energy is too high.", "A label such as Sn1 counts that element's sites, in the structure's order.", "The formation energy is relative to bcc Ba, fcc Pb, grey Sn and trigonal Te.", "Our list of phases has no other structure of this formula, so none was compared.", "Its two gaps alone don't show whether spin–orbit coupling has inverted the bands.", "Without spin–orbit coupling, the gap in r²SCAN+rVV10 of a compound of Pb, Bi or Po can be far wider than the real one, as it is in PbTe and Bi₂Te₃.", "With spin–orbit coupling a gap in r²SCAN+rVV10 is usually too narrow, unless the bands are inverted, so it needn't be nearer the real one than the gap without."], "structure": {"cell": {"a": 20.043, "b": 4.592, "c": 9.252, "beta": 103.04}, "sites": [["Ba", "2a", 0, 0, 0], ["Pb", "4i", 0.3323, 0, 0.6677], ["Sn", "2c", 0, 0, 0.5], ["Sn", "4i", 0.3331, 0, 0.1733], ["Te", "4i", 0.1653, 0, 0.59], ["Te", "4i", 0.1745, 0, 0.086], ["Te", "4i", 0.5008, 0, 0.2683]], "relaxed_in": "r²SCAN+rVV10", "before_relaxation": {"source": "a calculated one from the Alexandria database", "space_group": "C2/m", "cell": {"a": 20.264, "b": 4.644, "c": 9.334, "beta": 103.14}, "sites": [["Ba", "2a", 0, 0, 0], ["Pb", "4i", 0.3325, 0, 0.668], ["Sn", "2c", 0, 0, 0.5], ["Sn", "4i", 0.3337, 0, 0.1727], ["Te", "4i", 0.1656, 0, 0.5892], ["Te", "4i", 0.1745, 0, 0.0845], ["Te", "4i", 0.5, 0, 0.2678]]}}, "values": {"formation_energy_eV_per_atom": -0.62, "energy_above_hull_meV_per_atom": 37, "cohesive_energy_eV_per_atom": 3.44, "band_gap_eV": 0.9, "gap_is_direct": false, "least_direct_gap_eV": 0.94, "density_g_per_cm3": 6.7, "volume_Å3_per_atom": 34.57, "magnetic_order": "none", "formation_energy_with_spin_orbit_eV_per_atom": -0.584, "band_gap_with_spin_orbit_eV": 0.46, "least_direct_gap_with_spin_orbit_eV": 0.52, "dimensions_of_bonding": 3, "is_polar": false, "nearest_neighbours_Å": {"Sn–Te": 3.1, "Pb–Te": 3.26, "Ba–Te": 3.38}, "neighbours": {"Ba": "6 Te (4 at 3.38 and 2 at 3.41 Å) [BaTe₆ octahedron, angles 86 to 94°]", "Pb": "6 Te (4 at 3.26 and 2 at 3.32 Å) [PbTe₆ octahedron, angles 87 to 94°]", "Sn1": "6 Te (4 at 3.14 and 2 at 3.23 Å) [SnTe₆ octahedron, angles 86 to 94°]", "Sn2": "6 Te at 3.10 to 3.30 Å [SnTe₆ octahedron, angles 86 to 94°]", "Te1": "3 Sn (2 at 3.17 and 1 at 3.23 Å) and 3 Pb (1 at 3.26 and 2 at 3.32 Å)", "Te2": "3 Sn (1 at 3.10 and 2 at 3.30 Å), 2 Pb at 3.26 Å and 1 Ba at 3.41 Å", "Te3": "3 Sn (2 at 3.14 and 1 at 3.28 Å), 1 Pb at 3.26 Å and 2 Ba at 3.38 Å"}, "lowest_mixture_of_other_formulas": [{"formula": "SnTe", "space_group": "Fm-3m", "share_of_atoms": 0.5, "formation_energy_eV_per_atom": -0.283, "structure_is_from": "the Materials Project"}, {"formula": "PbTe", "space_group": "Fm-3m", "share_of_atoms": 0.333, "formation_energy_eV_per_atom": -0.489, "structure_is_from": "the Materials Project"}, {"formula": "BaTe", "space_group": "Fm-3m", "share_of_atoms": 0.167, "formation_energy_eV_per_atom": -2.114, "structure_is_from": "the Materials Project"}], "energy_above_that_mixture_meV_per_atom": 37}, "notes_on_the_results": {"notes": ["Through its 6 Te, Ba shares edges with 2 Ba, 4 Pb and 6 Sn, and corners with 6 Sn. Through its 6 Te, Pb shares edges with 2 Ba, 4 Pb and 6 Sn, and corners with 6 Sn. Through its 6 Te, Sn1 shares edges with 2 Ba, 4 Pb and 6 Sn, and corners with 4 Ba and 2 Pb. Through its 6 Te, Sn2 shares edges with 2 Ba, 4 Pb and 6 Sn, and corners with 1 Ba and 5 Pb.", "No moments survive from a start with parallel spins.", "The band gap is indirect, from a point near k = (0.49, 0, −0.11) to a point near k = (1, 0.45, 0). The least direct gap lies at a point near k = (0.49, 0, −0.11). Here k is in the reciprocal axes of the conventional cell."], "on_the_method": {"known_error": "On compounds with a large volume per atom in our tests, it missed measured formation enthalpies by 0.06 eV per atom and volumes by 1.7% on average. Its competing phases and elements may have used any of our builds. Put on one zero, their energies agreed within 0.13 meV per atom in nine of ten, but about one magnetic run in fifty ended in another state."}}, "run_times": {"relaxation_and_ground_state": ["The learned potential PET-MAD, first guess at the structure, which DFT may not use (12 atoms): 10 s on 4 vCPUs (AMD EPYC).", "r²SCAN+rVV10 single point, 2 runs (12 atoms, 25 k-points): 13 s and 28 s (spin-polarised) on 4 vCPUs (Intel Xeon).", "r²SCAN+rVV10 relaxation, 2 runs (12 atoms): 15 s (96 k-points, 5 steps) and 25 s (25 k-points, 10 steps) on 16 vCPUs (Intel Xeon).", "r²SCAN+rVV10 single point with band energies, 4 runs (12 atoms, 25 k-points): from 4 s (bands at 26 k-points) to 17 s (bands at 56 k-points) on 16 vCPUs, summing to 53 s.", "r²SCAN+rVV10 single point with band energies (12 atoms, 25 k-points, bands at 9 k-points): 18 s on 4 vCPUs (Intel Xeon).", "r²SCAN+rVV10+SOC single point with band energies, 2 runs (12 atoms, 25 k-points): 18 s (bands at 12 k-points) and 33 s (with a search for the band edges over many further k-points) on 16 vCPUs (Intel Xeon).", "Together these used 43 vCPU-minutes."]}}